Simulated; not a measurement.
{"formula": "Mg3TeO6", "space_group": "R3", "property": "point defect", "of": {"defect": "Mg on Te's site"}, "method": {"name": "r²SCAN supercell at one k-point, searched from several starting structures in PBEsol, corrected for its size, and set against HSE06's band edges", "program": "VASP 6.6.1, with our DFT code for the band edges and the permittivity, and pydefect 0.10.1 for the correction", "known_error": "This sort of defect wasn't checked systematically, but donors' levels deeper than 0.1 eV were 0.4 eV from measured ones on average, and anion vacancies' 0.6 eV, and localised holes were up to 0.8 eV too deep; formation energies were 0.5 eV off for Schottky and Frenkel pairs, nearly all in halides, and a like calculation of neutral oxygen vacancies was 0.8 eV off."}, "notes": ["Charges from +2 to −4 were calculated, in a supercell of 80 atoms whose images lie 10.3 Å apart. There, at one mean-value k-point, away from Γ, VASP relaxed 28 defect structures with PBEsol, and then, with r²SCAN, the best at each charge that the defect held. A relaxation stops, often at its first step in the second functional, once it is predicted to gain under 4 meV more in the first or 8 meV in the second, and that gain is counted. One that runs out of steps may have up to 50 meV left. The size correction (after Kumagai and Oba) uses a static permittivity of 8.3 to 10.4 by axis.", "O₂ is taken as no richer than at 1000 K and 1 bar, and all else is at 0 K.", "The remaining notes are on the crystal's structure and ground state.", "The gap in r²SCAN is typically 20 to 30% too narrow, by our tests."], "caution": "Some of these results are doubtful; see the notes after them.", "structure": {"cell": {"a": 5.146, "c": 13.839}, "sites": [["Mg", "3a", 0, 0, 0], ["Mg", "3a", 0, 0, 0.2104], ["Mg", "3a", 0, 0, 0.4938], ["Te", "3a", 0, 0, 0.6991], ["O", "9b", 0.0352, 0.6983, 0.7698], ["O", "9b", 0.0451, 0.372, 0.2761]], "relaxed_in": "r²SCAN", "starting_structure": "a calculated one from the Open Quantum Materials Database"}, "values": {"host_band_gap_eV": 5.04, "stable_charges": [-2, -3, -4], "further_charges_may_be_stable": true, "transition_levels": [{"charges": "-2/-3", "above_valence_band_eV": null, "below_conduction_band_eV": null}, {"charges": "-3/-4", "above_valence_band_eV": 4.87, "below_conduction_band_eV": 0.17, "kind": "hole localised at the defect"}], "formation_energy_with_fermi_level_at_valence_band_top_eV": {"-2": null, "-3": 15.4, "-4": 20.27}, "formation_energy_with_fermi_level_in_mid_gap_eV": null, "growth_for_these_energies": {"favours_the_defect": "most", "chemical_potentials_from_elements_at_0_K_eV": {"Mg": -4.85, "Te": -2.12}, "in_equilibrium_with": ["O₂ gas at 1000 K and 1 bar", "solid MgO from the Materials Project"]}, "opposite_growth": {"chemical_potentials_from_elements_at_0_K_eV": {"Mg": -4.18, "Te": 0.0}, "in_equilibrium_with": ["elemental Te", "solid Mg₂Te₃O₈ from the Materials Project"], "adds_to_formation_energy_eV": 1.46}, "unpaired_electrons": {"-2": 2, "-3": 1, "-4": 0}}, "ground_state": {"method": "r²SCAN", "program": "our DFT code", "energy_above_hull_meV_per_atom": 10, "magnetic_order": "none"}, "notes_on_the_results": {"notes": ["Aligned by the mean electrostatic potential, HSE06's valence-band top lies 0.87 eV below r²SCAN's, and its conduction-band bottom 0.28 eV above r²SCAN's, whose gap is 3.89 eV with the supercell's settings. These values leave out spin–orbit coupling, which hardly changes the ground state's gap. Unless it is said below, a deep level stays put while those edges move, so its depth changes by that edge's shift.", "At the level (−3/−4) the hole is localised on a single O (one with 4 Mg neighbours). Its energy is taken from the orbital that it empties, in the distorted cell with that orbital filled, since r²SCAN would spread it out, and moves with the valence-band top from r²SCAN to HSE06.", "At a charge of −4, it has 6 O at 2.03 to 2.15 Å, where Te had 6 O at 1.92 to 1.95 Å. At a charge of −2, with two unpaired electrons and 76% of the atoms' spin on three O, it has 6 O at 1.97 to 2.28 Å, where Te had 6 O at 1.92 to 1.95 Å, and lies 0.3 Å off the site. At a charge of −1, with three unpaired electrons and 91% of the atoms' spin on six O, it has 6 O at 1.97 to 2.18 Å, where Te had 6 O at 1.92 to 1.95 Å. At a charge of 0, with four unpaired electrons and 87% of the atoms' spin on six O, it has 6 O at 1.98 to 2.27 Å, where Te had 6 O at 1.92 to 1.95 Å. At a charge of +1, with five unpaired electrons and 84% of the atoms' spin on six O, it has 6 O at 1.99 to 2.12 Å, where Te had 6 O at 1.92 to 1.95 Å. At a charge of −3 the defect has the localised hole. 80% of its orbital is on one O, with 8% on another O nearby. The first O's 4 bonds to Mg, of 1.87 to 2.15 Å, lengthen by between 0.07 and 0.26 Å.", "The following capture's numbers are only for information, and aren't settled, since the energy of one of its two charges isn't. At a charge of −2 the defect can capture a hole from the valence-band top, which frees 2.60 eV. The atoms then move, by 1.3 amu^½ Å in mass-weighted distance, and give 0.68 eV to phonons, so the emission peaks at 1.92 eV. Of that relaxation, 0.41 eV is the correction for the cell's size, mostly for the ions' polarisation beyond it. The motion and its forces are only those within the cell. By the forces that set off that motion, the phonons' mean energy is 58 meV, and so the Huang–Rhys factor is 12. That makes the band 0.47 eV wide at half its height in the cold, and 0.52 eV at 300 K. The two states' parabolas cross 1.4 eV up, which is the classical barrier to capture without light. Any error in HSE06's gap passes into these energies.", "At a charge of −4 at least one starting structure didn't settle, or rearranged the whole cell, and is left out.", "At a charge of +1, but for the move of the valence-band top to HSE06's, holes are bound hardly more deeply than in the perfect crystal, if at all, and may lie on the host. So that charge isn't counted. At a charge of −2 the second hole comes out 1.85 eV less deep than the first, but from plain r²SCAN, which tends to spread such carriers. So that charge may well lie lower, and its energy and levels aren't settled. That charge may be the lowest in mid-gap, so the energy there isn't settled. By this method a hole also traps itself in the perfect crystal, by 0.99 eV, so no more than the rest of its depth binds it to the defect. Whether a charge more positive than −2 is stable isn't known, since that turns on an energy that this method can't give.", "These numbers aren't settled, and are only for information. With the Fermi level at the valence-band top, the formation energy came out at 5.61 eV at a charge of +2, 6.46 eV at +1, 7.76 eV at 0, 9.79 eV at −1 and 12.38 eV at −2. Counted from the valence-band top, the runs put the level (+2/+1) at 0.85 eV, the level (+1/0) at 1.30 eV, the level (0/−1) at 2.03 eV, the level (−1/−2) at 2.60 eV and the level (−2/−3) at 3.02 eV. In mid-gap the formation energy came out at 7.27 eV.", "The size correction reaches 5.3 eV, so the energy at a charge of −2 and −4 is less sure. By this method, the last electron at a charge of −4 is bound hardly more deeply, if at all, than one that traps itself in the perfect crystal, which gains 0.63 eV with its self-interaction avoided. So it may belong or pass to the host, and that charge may not be stable. Each charge's spin was chosen at a k-point that splits degenerate levels, and in PBEsol unless another came close there, so a higher one may be the true one. Only the nearest neighbours are listed, so longer bonds may be left out. HSE06 often makes so wide a gap too narrow, by a few tenths of an eV or, in the widest, by over 2 eV, so levels may lie further from one edge or both than is given, and one just inside the true gap may be missed. The edges' error also passes into the formation energies of charged states, and of those with a shallow or localised carrier.", "The remaining notes are on the crystal's structure and ground state.", "The crystal lies 10 meV per atom above another structure of this formula, one from the Materials Project in space group R-3."]}, "run_times": {"this_property": ["Our DFT code, r²SCAN single point (10 atoms, 98 k-points): 8 s on 4 vCPUs (Intel Xeon).", "Our DFT code, HSE06 single point with band energies (10 atoms, 4×4×4 k-mesh, bands at 2 k-points): 26 s on 16 vCPUs (Intel Xeon).", "Our DFT code, r²SCAN single point with band energies (10 atoms, 6×6×6 k-mesh, bands at 4 k-points): 10 s on 4 vCPUs (Intel Xeon).", "Our DFT code, r²SCAN DFPT Γ-point phonons, permittivity and Born charges with their ground state (10 atoms, 98 k-points, further k-points of its own for the field's response): 26 s on 16 vCPUs (Intel Xeon).", "pydefect, finite-size charge corrections, 37 runs: 1 to 4 s each on 4 vCPUs, summing to 89 s.", "Its runs, timed or not, include those on the perfect crystal, and any on an element, but not those behind its hull of competing phases."]}}